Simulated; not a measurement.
{"formula": "BiCoSe", "space_group": "Pmn2_1", "property": "band gap", "method": {"name": "HSE06, without phonons or spin–orbit coupling", "program": "dft", "known_error": "In our tests HSE06 left no gap in two magnets that are measured to have one of about 1 eV or more."}, "notes": ["The calculation keeps the crystal's symmetry, so it could miss a gap that needs orbitals or charges to order, or atoms to pair.", "The remaining notes are on the crystal's structure and ground state.", "r²SCAN puts the magnetic metals Cr, Fe and Co too low in energy beside many of their compounds, so this crystal's energy above the hull may be too high."], "caution": "The crystal's structure or ground state is in some doubt; see the notes after the results.", "values": {"band_gap_eV": 0.0, "sizes_of_the_largest_moments_within_atomic_spheres_μB": {"Co": 1.13}}, "structure": {"cell": {"a": 3.773, "b": 5.176, "c": 6.139}, "sites": [["Bi", "2a", 0, 0.0278, 0], ["Co", "2a", 0, 0.283, 0.3616], ["Se", "2a", 0, 0.4604, 0.7225]], "relaxed_in": "r²SCAN", "starting_structure": "a calculated one from the Alexandria database"}, "ground_state": {"method": "r²SCAN", "program": "dft", "energy_above_hull_meV_per_atom": 98, "band_gap_eV": 0.0, "band_gap_with_spin_orbit_eV": 0.0, "magnetic_order": "antiferromagnetic"}, "notes_on_the_results": {"notes": ["The valence and conduction bands overlap, by at least 0.30 eV.", "The remaining notes are on the crystal's structure and ground state.", "DFT often gives a metal weak moments that the real one lacks, so this one's may not be real."]}, "run_times": {"this_property": ["HSE06 single point with band energies, 2 runs (12 atoms, 75 k-points, bands at 15 k-points, spin-polarised): 2.0 to 2.2 min each on 16 vCPUs (AMD EPYC).", "PBEsol+U single point, 2 runs (12 atoms, 18 k-points, spin-polarised): 9 to 11 s each on 4 vCPUs (AMD EPYC).", "PBEsol+U search for the lowest filling of the orbitals (12 atoms, 18 k-points, spin-polarised, light settings): 68 s on 4 vCPUs (AMD EPYC).", "Together these used 73 vCPU-minutes."]}}